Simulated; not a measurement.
{"formula": "Tl2Tm2PaS6", "space_group": "C2/m", "property": "magnetic ground state among collinear orders", "method": {"name": "r²SCAN+rVV10", "program": "our DFT code", "known_error": "On compounds of Ce, Yb and the actinides in our tests, it told rightly whether a magnet has a net moment or is an antiferromagnet in 29 of 41, and gave moments to 30 of 43 that have no magnetic order. Its competing phases and elements may have used any of our builds. Put on one zero, their energies agreed within 0.13 meV per atom in nine of ten, but about one magnetic run in fifty ended in another state."}, "notes": ["The moments are spins alone, and a site's is that within a sphere whose radius is about 0.4 of its atom's shortest bond.", "The values with spin–orbit coupling rest on a further run, with no atom moved and the spins started along c. All the others leave it out. That run, and the one without it on the same k-points, are VASP's in r²SCAN, since our DFT code can't add it with our PAW files that hold 4f electrons in the core. VASP's hold them there too.", "Few compounds of Pa have been made, so a missing competing phase is likelier than usual.", "Tm is calculated as trivalent, with its 4f electrons held in the core, so their moment and levels are left out. Its PAW file is pslibrary's, regenerated with an added f projector that was set by agreement with VASP.", "Tm's empty 4f level may really lie below the conduction band, and narrow the gap.", "A partly filled 5f shell has several states in r²SCAN, and a calculation can end in one that is up to 0.1 eV per atom above the lowest, with another gap and another ranking of the magnetic orders.", "The moments on protactinium are the spins alone, without the orbital moment, which opposes the spin and is usually as large or larger. The real moments on protactinium, and their order, may be quite different, or they may vanish.", "r²SCAN puts the filled 5f levels of protactinium too high and the empty ones too low, so the real gap may be much wider than r²SCAN's.", "With spin–orbit coupling a gap in r²SCAN+rVV10 is usually too narrow, so it needn't be nearer the real one than the gap without.", "The ground state's values with spin–orbit coupling are our DFT code's without it, plus the changes that VASP finds in r²SCAN, since our DFT code can't add it with our PAW files that hold 4f electrons in the core."], "caution": "Some of these results are doubtful; see the notes after them.", "values": {"magnetic_order_without_4f_moments": "ferromagnetic", "kind_of_order_is_decided_in_this_method": false, "net_moment_without_4f_moments_μB_per_formula_unit": 1.0, "magnetisation_without_4f_moments_T": 0.038, "site_moments_without_4f_moments_μB": {"Pa": 0.9}, "with_spin_orbit": {"sizes_of_spin_moments_without_4f_moments_μB": {"Pa": 0.87}, "net_spin_moment_without_4f_moments_μB_per_formula_unit": 0.95}, "without_it_on_the_same_k_points": {"sizes_of_spin_moments_without_4f_moments_μB": {"Pa": 0.92}, "net_spin_moment_without_4f_moments_μB_per_formula_unit": 1.0}, "list_of_orders": [{"order": "parallel spins", "energy_meV_per_magnetic_atom": 0}, {"order": "spins opposed in none of the Pa–Pa pairs at 6.85 Å and all at 7.82 Å", "energy_meV_per_magnetic_atom": 0.1}, {"order": "spins opposed in 2/3 of the Pa–Pa pairs at 6.85 Å and none at 7.82 Å", "energy_meV_per_magnetic_atom": 3.2}, {"order": "spins opposed in 2/3 of the Pa–Pa pairs at 6.85 Å and half at 7.82 Å", "energy_meV_per_magnetic_atom": 3.3}]}, "structure": {"cell": {"a": 6.844, "b": 11.883, "c": 7.822, "beta": 107.02}, "sites": [["Tl", "4g", 0, 0.1668, 0], ["Tm", "4h", 0, 0.3335, 0.5], ["Pa", "2c", 0, 0, 0.5], ["S", "4i", 0.2702, 0, 0.3035], ["S", "8j", 0.2324, 0.1687, 0.6957]], "relaxed_in": "r²SCAN+rVV10", "starting_structure": "a calculated one from the Alexandria database"}, "ground_state": {"method": "r²SCAN+rVV10", "program": "our DFT code", "energy_above_hull_meV_per_atom": 40}, "notes_on_the_results": {"notes": ["By their coarse meshes of k-points, the list's energies can be several meV off.", "The magnetic order is undecided, since the lowest states are too close to rank with confidence. One of them has opposed spins and no net moment, and the values are for another.", "This is the lowest state found from eight collinear starts. The list's distances and energies, per Pa, are from rougher runs with fewer k-points, on the structure relaxed from parallel spins. With the full k-points, and relaxed only where that promised a gain, the best other state lies 0.1 meV per Pa higher. In the rougher runs, an opposed order at +3.6 meV per Pa has a gap in r²SCAN+rVV10 that is 0.06 eV wider than parallel spins'. The list leaves out further states, from +3.3 up.", "The ground state's band edges weren't searched for again with spin–orbit coupling, so its gap with that may be too wide."]}}